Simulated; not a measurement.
{"formula": "Ag2TiF6", "space_group": "P-31m", "property": "Seebeck coefficient against doping and temperature", "of": {"carriers": "holes"}, "method": {"name": "Boltzmann equation at a constant relaxation time, on r²SCAN's bands with spin–orbit coupling", "program": "The DFT code and BoltzTraP2 26.3.1", "known_error": "In our only tests with gaps over 1 eV in r²SCAN, on three oxides and TiCoSb, whose gaps reach 2.2 eV, it fell short of all 14 measured coefficients, typically by a third."}, "notes": ["BoltzTraP2 interpolated the bands from 47 k-points that symmetry leaves distinct, and misses further points near the edges by about 2 meV.", "Each mass is that of one parabolic band with as many holes and the same conductivity or Seebeck coefficient.", "The values without an axis are for grains of all orientations side by side.", "While one sign of carrier conducts, the coefficient depends on how the relaxation time changes with energy, and not on its length. The second set of values has scattering in proportion to the density of states, which in doped crystals missed measurements by more, nearly always falling short, and sometimes had the wrong sign.", "Doping only moves the Fermi level in the static crystal's bands, which is crude at 10²¹ per cm³. Phonon drag and polarons are left out, and whether the crystal can be so doped or so heated isn't calculated.", "The remaining notes are on the crystal's structure and ground state.", "r²SCAN puts Cu's and Ag's filled d levels too high, so such a compound's gap is typically 1 to 2 eV too narrow, and can close."], "caution": "Some of these results are doubtful; see the notes after them.", "values": {"net_doping_per_cm3": [1e+18, 1e+19, 1e+20, 1e+21], "seebeck_coefficient_microvolt_per_K": {"300 K": [858, 660, 462, 264], "600 K": [902, 704, 505, 306], "900 K": [922, 724, 526, 326]}, "seebeck_coefficient_with_scattering_by_density_of_states_microvolt_per_K": {"300 K": [816, 618, 421, 228], "600 K": [890, 691, 493, 295], "900 K": [925, 727, 529, 330]}, "seebeck_coefficient_by_axis_microvolt_per_K": {"a": {"300 K": [857, 658, 460, 262], "600 K": [900, 702, 503, 304], "900 K": [921, 722, 524, 325]}, "c": {"300 K": [861, 663, 465, 267], "600 K": [906, 708, 509, 310], "900 K": [926, 727, 529, 330]}}, "conductivity_over_relaxation_time_1e18_per_ohm_m_s": {"300 K": [0.0021, 0.021, 0.21, 2.0], "600 K": [0.0014, 0.014, 0.14, 1.3], "900 K": [0.00098, 0.0098, 0.098, 0.96]}, "conductivity_over_relaxation_time_by_axis_1e18_per_ohm_m_s": {"a": {"300 K": [0.002, 0.02, 0.2, 1.9], "600 K": [0.0013, 0.013, 0.13, 1.3], "900 K": [0.00092, 0.0092, 0.092, 0.9]}, "c": {"300 K": [0.0022, 0.022, 0.22, 2.2], "600 K": [0.0015, 0.015, 0.15, 1.5], "900 K": [0.0011, 0.011, 0.11, 1.1]}}, "fermi_level_below_the_valence_band_top_eV": {"300 K": [-0.2, -0.14, -0.08, -0.02], "600 K": [-0.46, -0.34, -0.22, -0.1], "900 K": [-0.73, -0.55, -0.37, -0.19]}, "conductivity_mass_in_electron_masses": {"300 K": [13, 13, 14, 14], "600 K": [21, 21, 21, 21], "900 K": [29, 29, 29, 29]}, "seebeck_mass_in_electron_masses": {"300 K": [17, 17, 17, 16], "600 K": [12, 12, 12, 12], "900 K": [9.2, 9.2, 9.2, 9.0]}, "highest_power_factor_over_relaxation_time_1e10_W_per_m_K2_s": {"300 K": 14, "600 K": 12, "900 K": 10}, "doping_at_that_power_factor_per_cm3": {"300 K": 1e+21, "600 K": 1e+21, "900 K": 1e+21}, "seebeck_coefficient_at_that_power_factor_microvolt_per_K": {"300 K": 264, "600 K": 306, "900 K": 326}, "gap_of_these_bands_eV": 2.9}, "structure": {"cell": {"a": 5.503, "c": 4.952}, "sites": [["Ag", "2c", "1/3", "2/3", 0], ["Ti", "1b", 0, 0, 0.5], ["F", "6k", 0.2787, 0, 0.2814]], "relaxed_in": "r²SCAN", "starting_structure": "a guess, made by putting other elements into another crystal's structure, and relaxing or resizing it with learned potentials"}, "ground_state": {"method": "r²SCAN", "program": "dft", "energy_above_hull_meV_per_atom": 0, "magnetic_order": "none"}, "notes_on_the_results": {"notes": ["The holes are so heavy that they may hop rather than move in bands, which the calculation assumes.", "The bands have a gap of 2.90 eV, against a gap of 2.95 eV without spin–orbit coupling.", "Within 0.3 eV of their top, the valence bands have maxima at a point near k = (0.33, 0.33, 0.17) (2 valleys), at a point near k = (0.33, 0.33, 0.12) (2 valleys, 0.05 eV lower), at L (3 valleys, 0.07 eV lower), at Γ (one valley, 0.08 eV lower) and further off at other points. Here k is in the reciprocal axes of the conventional cell. Valleys with a barrier of under 15 meV between them count as one.", "The highest power factor is sought among the dopings of 10¹⁷ to 10²¹ per cm³ that give the coefficient the carriers' own sign, and leave the Fermi level within 0.5 eV of the gap. At 300, 600 and 900 K it is still rising at one of those limits."]}, "run_times": {"this_property": ["r²SCAN+SOC single point with band energies, 2 runs (9 atoms, 80 k-points): 8 s (bands at 44 k-points) and 9 s (bands at 43 k-points) on 16 vCPUs (Intel Xeon).", "BoltzTraP2, band interpolation and Boltzmann transport (9 atoms, 13 bands, 47 irreducible k-points): 6 s on 4 vCPUs (AMD EPYC).", "BoltzTraP2, band interpolation and search for valleys (9 atoms, 13 bands, 47 irreducible k-points): 3 s on 4 vCPUs (AMD EPYC).", "Together these used 5.1 vCPU-minutes."]}}